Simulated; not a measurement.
{"formula": "C3H9B3Cl9N3Si3", "space_group": "R3c", "property": "relaxed structure and formation energy", "method": {"name": "r²SCAN+rVV10", "program": "dft", "known_error": "On molecular and organic crystals with hydrogen in our tests, none with a Hubbard U, it put 14 formation energies 0.1 eV per atom below their measured enthalpies, and made volumes 5% too small, on average. Its competing phases and elements may have used any of our builds. Put on one zero, their energies agreed within 0.13 meV per atom in nine of ten, but about one magnetic run in fifty ended in another state."}, "notes": ["The hull is built from a list of measured and predicted phases of these elements, in the same method. Most of those were relaxed by a learned potential and then loosely by DFT, which in a few left the potential's cell as it was.", "The formation energy leaves out zero-point energy, which matters with so much hydrogen, and in our tests those of compounds rich in N–H bonds lay 0.06 to 0.19 eV per atom below their measured enthalpies.", "The cohesive energy is relative to free atoms, and not to free molecules.", "An organic compound can lie far above the hull and still keep, since its bonds change only over high barriers.", "The groups are judged by their atoms' distances, and leave out bonds to metals.", "A label such as H1 counts that element's sites, in the structure's order.", "Our list of phases has no other structure of this formula, so none was compared.", "In a crystal of molecules, the gap in r²SCAN+rVV10 was typically 35 to 45% narrower than by G₀W₀ in our tests."], "values": {"formation_energy_eV_per_atom": -0.902, "energy_above_hull_meV_per_atom": 59, "cohesive_energy_eV_per_atom": 4.36, "band_gap_eV": 5.45, "gap_is_direct": false, "least_direct_gap_eV": 5.46, "density_g_per_cm3": 1.79, "volume_Å3_per_atom": 16.21, "magnetic_order": "none", "covalent_groups_of_non_metals_per_formula_unit": {"C3H9B3Cl9N3Si3": 1}, "dimensions_of_bonding": 0, "is_polar": true, "nearest_neighbours_Å": {"N–H": 1.01, "C–H": 1.09, "B–N": 1.43, "Si–C": 1.83, "Si–Cl": 2.04}, "neighbours": {"Si": "1 C at 1.83 Å and 3 Cl (2 at 2.04 and 1 at 2.06 Å) [SiCCl₃ tetrahedron]", "B": "2 N at 1.43 Å (117° apart) and 1 C at 1.58 Å", "C": "2 H at 1.09 and 1.10 Å (108° apart), 1 B at 1.58 Å and 1 Si at 1.83 Å (B–C–Si 113°)", "N": "1 H at 1.01 Å and 2 B at 1.43 Å (B–N–B 123°)", "H1 and H3": "1 C at 1.09 to 1.10 Å", "H2": "1 N at 1.01 Å, facing 1 Cl at 2.78 Å (N–H···Cl 176°)", "Cl1, Cl2 and Cl3": "1 Si at 2.04 to 2.06 Å"}, "lowest_mixture_of_other_formulas": [{"formula": "SiCH2Cl2", "space_group": "P-1", "share_of_atoms": 0.3, "formation_energy_eV_per_atom": -0.797}, {"formula": "CH4", "space_group": "I-43m", "share_of_atoms": 0.25, "formation_energy_eV_per_atom": -0.258, "structure_is_from": "the Materials Project"}, {"formula": "SiCl4", "space_group": "P2_1/c", "share_of_atoms": 0.25, "formation_energy_eV_per_atom": -1.5, "structure_is_from": "the Materials Project"}, {"formula": "BN", "space_group": "P6_3/mmc", "share_of_atoms": 0.2, "formation_energy_eV_per_atom": -1.409, "structure_is_from": "the Materials Project"}], "energy_above_that_mixture_meV_per_atom": 59}, "measured": ["Measured at an unlisted temperature: a = 17.125 Å and c = 12.303 Å (Jaeschke and Jansen, Zeitschrift für anorganische und allgemeine Chemie 630, 239, 2004; COD 1541772). The relaxed volume is 6.6% smaller. In the measured cell, the relaxed fractional coordinates put every atom but H within 0.12 Å of its measured place, and every H within 0.24 Å. A measured place of H is often rough, above all where it was found with X-rays, which hardly see H and put it too near the atom that it is bonded to.", "Measured: volume 17.36 Å³/atom (diffraction)."], "structure": {"cell": {"a": 16.806, "c": 11.931}, "sites": [["Si", "18b", 0.0162, 0.2253, 0], ["B", "18b", 0.002, 0.0873, 0.8501], ["C", "18b", 0.0043, 0.1825, 0.8564], ["N", "18b", 0.0846, 0.002, 0.3493], ["H", "18b", 0.0627, 0.2362, 0.8098], ["H", "18b", 0.1455, 0.0038, 0.3509], ["H", "18b", 0.1553, 0.4303, 0.4891], ["Cl", "18b", 0.029, 0.3534, 0.007], ["Cl", "18b", 0.0967, 0.5355, 0.2403], ["Cl", "18b", 0.1947, 0.4338, 0.7629]], "relaxed_in": "r²SCAN+rVV10", "before_relaxation": {"source": "a measured one from the Crystallography Open Database", "space_group": "R3c", "cell": {"a": 17.125, "c": 12.303}, "sites": [["Si", "18b", 0.0168, 0.223, 0], ["B", "18b", 0.003, 0.0862, 0.8561], ["C", "18b", 0.0066, 0.18, 0.8616], ["N", "18b", 0.083, 0.0033, 0.3552], ["H", "18b", 0.0575, 0.2236, 0.8191], ["H", "18b", 0.1341, 0.0052, 0.3541], ["H", "18b", 0.1595, 0.4451, 0.4956], ["Cl", "18b", 0.0278, 0.3471, 0.004], ["Cl", "18b", 0.098, 0.5386, 0.2404], ["Cl", "18b", 0.1938, 0.4353, 0.7584]]}}, "notes_on_the_results": {"notes": ["DFT reaches this structure both by itself and after a learned potential has taken the relaxation's first steps. No distortion of lower symmetry was looked for, except any that an order of spins or orbitals brings, so the crystal may be unstable against one.", "Its volume ends 7% smaller than in the measured structure from which it began. The calculation leaves out thermal and zero-point expansion.", "Through its 1 C and 3 Cl, Si shares a corner with 1 B. Through its 1 C and 2 N, B shares corners with 1 Si and 2 B (B–N–B 123°).", "The strongest bonds, judged by their lengths, form separate Si₃B₃C₃N₃H₉Cl₉ groups, and the shortest contact between those is H–Cl at 2.78 Å. Between atoms other than H it is Cl–Cl at 3.57 Å.", "The formation energy is relative to diamond Si, α-rhombohedral B, graphite, N₂ molecules, H₂ molecules and Cl₂ molecules.", "The relaxed crystal is itself among the listed phases, and the Materials Project or the COD lists a sample in its space group.", "No moments survive from a start with parallel spins.", "The band gap is indirect, from the zone-boundary point k = (0.5, 0.5, 0) to Γ. The least direct gap lies at Γ. Here k is in the reciprocal axes of the conventional cell."]}, "run_times": {"relaxation_and_ground_state": ["The learned potential PET-MAD, first guess at the structure, which DFT may not use (60 atoms): 19 s on 4 vCPUs (Intel Xeon).", "r²SCAN+rVV10 single point, 2 runs (60 atoms, 3×3×3 k-mesh, spin-polarised): 32 to 34 s each on 16 vCPUs (Intel Xeon).", "r²SCAN+rVV10 relaxation, 3 runs (60 atoms): from 16 s (2×2×2 k-mesh, 7 steps) to 50 s (54 k-points, 2 steps) on 16 vCPUs, summing to 1.9 min.", "r²SCAN+rVV10 single point with band energies, 2 runs (60 atoms, 3×3×3 k-mesh): 28 s (bands at 14 k-points) and 45 s (bands at 9 k-points) on 16 vCPUs (Intel Xeon).", "Together these used 68 vCPU-minutes."]}}